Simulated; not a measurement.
{"formula": "YNiBC", "space_group": "P4/nmm", "property": "phonon-limited electrical resistivity", "method": {"name": "Harmonic phonons and their coupling to the electrons by linear response in r²SCAN, without spin–orbit coupling, and then the Boltzmann equation, whose result our own script scales to the converged plasma energy", "program": "dft", "known_error": "In our tests it gave 0.35 to 1.6 times the measured resistivities of 37 compounds, and typically 0.85 times."}, "notes": ["The mesh of phonons stands for a supercell 13 Å wide. The electrons' smearing of 0.4 eV, with which the phonons were calculated, can hide a weak charge-density wave. For the sums over the Fermi surface, the phonons and their coupling were interpolated onto a much denser mesh.", "The resistivity that is given without an axis is the inverse of the conductivity's mean over directions, the mean free path is a mean too, and the plasma energy a root mean square.", "In our tests on 20 superconductors, λ in r²SCAN was typically 1.5 times the value inferred from experiment."], "values": {"resistivity_300K_microohm_cm": 17, "resistivity_by_axis_300K_microohm_cm": {"a": 16, "c": 19}, "resistivity_rise_300K_percent_per_K": 0.46, "resistivity_77K_microohm_cm": 1.4, "resistivity_of_8nm_wire_along_best_of_three_axes_300K_microohm_cm": 43, "current_weighted_mean_free_path_300K_nm": 17, "drude_lifetime_300K_fs": 25, "electronic_thermal_conductivity_by_wiedemann_franz_300K_W_per_m_K": 43, "plasma_energy_eV": 3.4, "plasma_energy_by_axis_eV": {"a": 3.5, "c": 3.2}, "root_mean_square_fermi_speed_1e6_m_per_s": 0.58, "states_of_both_spins_at_fermi_level_per_eV_per_atom": 0.16, "electron_phonon_coupling_lambda": 0.19, "transport_electron_phonon_coupling": 0.22, "phonon_energy_below_which_half_of_the_transport_coupling_lies_meV": 48, "phonon_energy_below_which_half_of_the_resistivity_at_77K_lies_meV": 19}, "structure": {"origin_choice": 2, "cell": {"a": 3.574, "c": 7.541}, "sites": [["Y", "2c", 0.25, 0.25, 0.3343], ["Ni", "2a", 0.75, 0.25, 0], ["B", "2c", 0.25, 0.25, 0.8562], ["C", "2c", 0.25, 0.25, 0.6582]], "relaxed_in": "r²SCAN", "starting_structure": "a calculated one from the Materials Project"}, "ground_state": {"method": "r²SCAN", "program": "dft", "energy_above_hull_meV_per_atom": 0, "magnetic_order": "none"}, "notes_on_the_results": {"notes": ["In μΩ cm, the resistivity is 1207 times the transport coupling, λ_tr, over the square of the plasma energy in eV, times 0.79 for how fully 300 K excites the phonons, and times 0.91 for the rest: the current favours the states that scatter least, and the bands change within kT of the Fermi level. The rise with temperature and the value at 77 K are by Ziman's formula, which at 77 K lay 10 to 80% above the full Boltzmann equation in our tests.", "The wire is a square one along a, the best of three directions at right angles, whose walls scatter every electron diffusely. Wires in other directions may differ: in our two tests on cubic metals, they gave up to 7% more in NiAl, and about twice as much in ReO₃.", "The mean free path isn't scaled to the converged plasma energy, and its convergence with the mesh for the Fermi surface wasn't checked. With an eighth of the points on the mesh for the Fermi surface, the resistivity comes out 2% higher, and changes by up to 2% along single directions, and the wire's differs by under 1%. The full mesh's density of states is within 3% of the converged one. The phonons' own mesh wasn't refined. At q = (0, 0, 0.5), q = (0.5, 0, 0.5) and q = (0.5, 0.5, 0.5) in the reciprocal axes of the cell that is given, where a distortion would double the primitive cell, the phonons are merely interpolated, so an instability there could be missed."]}, "run_times": {"this_property": ["r²SCAN single point, 2 runs (8 atoms): 5 s (100 k-points) and 12 s (968 k-points) on 4 vCPUs (AMD EPYC).", "r²SCAN relaxation (8 atoms, 384 k-points, 4 steps): 12 s on 4 vCPUs (AMD EPYC).", "r²SCAN DFPT electron–phonon coupling with its ground state, Boltzmann resistivity and Eliashberg equations (8 atoms, 432 k-points, 16-point q-mesh, 8,192-point fine k- and q-mesh): 25 min on 60 vCPUs (Intel Xeon).", "Together these used 25 vCPU-hours."]}}